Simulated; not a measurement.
{"formula": "Pb7SnTe8", "space_group": "Fm-3m", "property": "vacancy", "of": {"defect": "Pb vacancy", "site": ["Pb", "4a", 0, 0, 0], "charge": 0}, "method": {"name": "r²SCAN+rVV10 supercell, relaxed in a fixed cell", "program": "dft", "known_error": "In 25 pure metals the vacancy's energy was 0.3 eV from the measured one on average and up to 1.1 eV off, and five vacancies other than O's in compounds with a gap were 0.2 to 1.1 eV too low; no alloy or metallic compound was checked, and of magnetic compounds only two oxides, whose O vacancies were 0.3 and 0.9 eV too high."}, "notes": ["It is in a supercell of 64 atoms that repeats every 12.9 Å.", "In the compound the chemical potential of Pb is at most its element's, and wherever it is lower, the vacancy costs less by as much.", "This functional tends to spread holes that may really be localised, with a distortion and a deep level, and no starting structure was made to localise a single one.", "Only the neutral defect was calculated, though in a crystal with a gap a charged one may cost less.", "An element's sites are numbered in the order in which the structure lists them.", "The values leave out spin–orbit coupling.", "The remaining notes are on the crystal's structure and ground state.", "Without spin–orbit coupling, the gap in r²SCAN+rVV10 of a compound of Pb, Bi or Po can be far wider than the real one, as it is in PbTe and Bi₂Te₃.", "With spin–orbit coupling a gap in r²SCAN+rVV10 is usually too narrow, so it needn't be nearer the real one than the gap without."], "caution": "Some of these results are doubtful; see the notes after them.", "values": {"formation_energy_with_its_atom_put_in_its_element_eV": 1.29, "the_same_with_no_atom_moved_eV": 1.5, "element_as": "fcc Pb (space group Fm-3m)", "change_of_net_moment_muB": 0.0}, "structure": {"cell": {"a": 12.943}, "sites": [["Pb", "4a", 0, 0, 0], ["Pb", "24d", 0, 0.25, 0.25], ["Sn", "4b", 0.5, 0.5, 0.5], ["Te", "8c", 0.25, 0.25, 0.25], ["Te", "24e", 0.2527, 0, 0]], "relaxed_in": "r²SCAN+rVV10", "starting_structure": "an ordered model of a disordered alloy, made by putting other elements into a structure from the Materials Project or the Crystallography Open Database and relaxing it with the learned potential PET-OMat"}, "ground_state": {"method": "r²SCAN+rVV10", "program": "dft", "energy_above_hull_meV_per_atom": 2, "magnetic_order": "none"}, "notes_on_the_results": {"notes": ["Of the sites that DFT relaxed, the cheapest is Pb1.", "Relaxing moves the nearest atoms: 6 Te by 0.08 Å outwards.", "The crystal's gap in r²SCAN+rVV10 is 0.59 eV, and the vacancy leaves 2.0 holes in the valence band or near it. Electrons or holes crowd the band of so small a cell, and an estimate of that, 0.74 eV, has been taken off the energy. Even so, the vacancy's energy can lie 0.5 eV from a lone one's.", "A learned potential (PET-OMat) gave DFT its first guesses, and found no other low minimum by pushing the atoms around this vacancy. Four further starting structures for DFT had a new bond between two of the vacancy's anions. Those gave no clearly lower form. Also relaxed: Pb2, 0.01 eV higher (its largest move is Sn's 0.14 Å); Pb1 from a starting structure with bonded anions, 1.02 eV higher (its largest move is Te's 0.97 Å and its shortest new contact is Te–Te at 2.83 Å)."]}, "run_times": {"this_property": ["The learned potential PET-OMat, relaxations of a supercell with a vacancy (63 atoms, 2 defect positions): 21 s on 16 vCPUs (Intel Xeon).", "r²SCAN+rVV10 relaxation in a fixed cell, 7 runs (4 k-points): from 23 s (64 atoms, 4 steps) to 87 s (63 atoms, 9 steps) on 16 vCPUs (AMD EPYC), summing to 6.3 min.", "r²SCAN+rVV10 single point, 15 runs (63 atoms): from 24 s (4 k-points) to 70 s (4 k-points, spin-polarised) on 16 vCPUs (AMD EPYC), summing to 12 min.", "r²SCAN+rVV10 single point, 3 runs: from 7 s (16 atoms, 16 k-points) to 43 s (63 atoms, 4 k-points) on 4 vCPUs, summing to 60 s.", "Together these used 5.1 vCPU-hours.", "Its runs, timed or not, include those on the perfect crystal, but not any shared ones behind its element's energy."]}}